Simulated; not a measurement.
{"formula": "K2PbPuSe4", "space_group": "P2/m", "property": "orbital make-up of the electronic states", "method": {"name": "r²SCAN+rVV10, with Löwdin's projections of the states", "program": "our DFT code", "known_error": "In our tests on 61 crystals, our DFT code and VASP agreed within 0.05 eV on a centre and 1 point on a share nine times in ten, but another choice of orbitals often changes a share by 10 to 60% of itself, and typically moves a centre by 0.1 eV, or by 0.3 for an early metal's d and 0.7 for a metal's p."}, "notes": ["Our DFT code projects the states on free atoms' orbitals, made orthogonal by Löwdin's method, and our own script averages over energy, so counts and shares are approximate.", "A shell's centre is the mean energy of the middle 80% of its filled states, over all its element's atoms, and its marks are the means around their 10% and 90% points. Its count includes its share of the bonds, so a formally empty shell has one too.", "Energies are from the valence-band top, and states are counted down to −12 eV, or −17 for K 3p, Pb 6s, Pb 6p, Pu 6d and Se 4p. A shell may have gaps between its marks, so its centre is a mean and needn't be a level. Weight in a distant band can pull a mark far out, and the centre too.", "In reality the 5f states of Pu are much changed by spin–orbit coupling and by correlation, which are left out, so their figures are only a rough guide.", "The shares of the highest filled and the lowest empty state are means over any states that are degenerate with them. Those within 0.3 eV can differ, since a flatter band nearby can outweigh that state.", "The rest of the states lies in shells that aren't named, such as most elements' outer s, or in no orbital, as between the atoms. Most metals' empty p shells aren't projected on, so their neighbours' counts and shares take in part of that weight.", "The d shell of Pu is wide enough to take in part of the neighbours' states, so its weight in the filled states can be too high.", "These states are calculated without spin–orbit coupling, which would split Pb 6p and Se 4p, and could mix or swap the make-up of the band edges.", "The remaining notes are on the crystal's structure and ground state.", "A partly filled 5f shell has several states in r²SCAN, and a calculation can end in one that is up to 0.1 eV per atom above the lowest, with another gap and another ranking of the magnetic orders.", "r²SCAN puts the filled 5f levels of plutonium too high and the empty ones too low, so the real gap may be much wider than r²SCAN's.", "The ground state's two gaps alone don't show whether spin–orbit coupling has inverted the bands.", "r²SCAN+rVV10 can choose the wrong magnetic order, or give one to a crystal that really has none."], "caution": "The crystal's structure or ground state is in some doubt; see the notes after the results.", "structure": {"cell": {"a": 7.517, "b": 4.31, "c": 7.866, "beta": 108.04}, "sites": [["K", "1a", 0, 0, 0], ["K", "1e", 0.5, 0.5, 0], ["Pb", "1f", 0, 0.5, 0.5], ["Pu", "1g", 0.5, 0, 0.5], ["Se", "2m", 0.2616, 0, 0.7127], ["Se", "2n", 0.2814, 0.5, 0.2932]], "relaxed_in": "r²SCAN+rVV10", "starting_structure": "a calculated one from the Alexandria database"}, "values": {"filled_shells": {"K 3p": {"electrons_per_atom": 6.0, "centre_eV": -13.61, "lower_mark_eV": -13.9, "upper_mark_eV": -13.1}, "Pb 6s": {"electrons_per_atom": 1.9, "centre_eV": -6.68, "lower_mark_eV": -8.8, "upper_mark_eV": -0.7}, "Pb 6p": {"electrons_per_atom": 1.6, "centre_eV": null, "lower_mark_eV": null, "upper_mark_eV": -1.6}, "Pu 6d": {"electrons_per_atom": 2.3, "centre_eV": null, "lower_mark_eV": null, "upper_mark_eV": -1.2}, "Pu 5f": {"electrons_per_atom": 5.1, "centre_eV": -1.48, "lower_mark_eV": -2.2, "upper_mark_eV": -0.5}, "Se 4p": {"electrons_per_atom": 4.7, "centre_eV": -1.88, "lower_mark_eV": -3.1, "upper_mark_eV": -0.7}}, "shares_within_0.3_eV_of_the_valence_band_top_percent": {"Se 4p": 56, "Pu 5f": 25, "Pb 6s": 13, "Pu 6d": 4, "Pb 6p": 1, "the rest": 2}, "shares_within_0.3_eV_of_the_conduction_band_bottom_percent": {"Pu 5f": 75, "Se 4p": 20, "Pu 6d": 1, "Pb 6s": 1, "Pb 6p": 1, "the rest": 2}, "shares_of_the_highest_filled_state_percent": {"Se 4p": 55, "Pu 5f": 30, "Pb 6s": 13, "the rest": 2}, "shares_of_the_lowest_empty_state_percent": {"Pu 5f": 88, "Se 4p": 10, "the rest": 2}}, "ground_state": {"method": "r²SCAN+rVV10", "program": "our DFT code", "energy_above_hull_meV_per_atom": 0, "magnetic_order": "antiferromagnetic"}, "notes_on_the_results": {"notes": ["Part of Pb 6p lies far down, among the s bands, which pull its lower mark down to −11.3 eV, and can pull its centre too, which comes out at −3.44 eV, so neither is given as a value.", "Part of Pu 6d lies far down, among the s bands, which pull its lower mark down to −12.1 eV, and can pull its centre too, which comes out at −4.18 eV, so neither is given as a value.", "The highest energy at which K 3p holds most of the states is −13.19 eV, and the next band begins 0.35 eV above that.", "The remaining notes are on the crystal's structure and ground state.", "The ground state's moments on plutonium are the spins alone, without the orbital moments that spin–orbit coupling brings. The real moments on plutonium, and their order, may be quite different, or they may vanish."]}, "run_times": {"this_property": ["Our DFT code, r²SCAN+rVV10 single point with density of states (16 atoms, 84 k-points, 416-point k-mesh for the density of states, spin-polarised): 2.3 min on 16 vCPUs (Intel Xeon)."]}}